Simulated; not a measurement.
{"material": "amorphous SiO₂/largely crystalline HfO₂ with an oxide layer of 75% Tc and 25% Te", "family": "dipole layers between amorphous silica and largely crystalline hafnia", "design": {"dopant": "Te", "codopant": "Tc", "share": 75}, "added_cations_1e14_per_cm2": {"Tc": 5.44, "Te": 1.81}, "method": "Learned potentials made this structure. NEP89 quenched the two films, and PET-MAD relaxed them, and then, with every mass set to 25 u, melted the middle of the stack at 5000 K, held it at 3200 K for 4.5 ps, cooled it to 1400 K in 9 ps and then to 100 K, and relaxed it. r²SCAN at 500 eV (PAW, Γ point, dipole correction) then relaxed it for up to 12 steps, towards 0.12 eV/Å. Atoms tagged 0 stayed where the potentials put them, and those tagged 2 moved as one body. The undoped stacks' and crystalline oxides' values were calculated beforehand in the DFT code, with the same PAW files. A threshold shift is the vacuum step of a blank, which is the same stack with a layer of HfO₂, less this stack's. In trials with Tc alone, no chain of bonds joined the silica to the hafnia in 8 of 11 cells. The shift of such a cell is that of two separate faces with the oxide between them, and not of a bonded gate stack.", "check_against_measurements": "This method missed its check: for six elements, differences between mean shifts were 0.32 V off, where 0.25 was allowed and predicting no change gives 0.44. That supports a large change's direction, and not its size. The other quantities are unchecked. No measured shift was compared for Tc. No measured shift was compared for Te.", "limits": "There is no silicon channel, gate metal or fixed charge, and the layer was put at the interface by hand. The potentials have no explicit long-range electrostatics. PET-MAD's energies favour large dipoles more than r²SCAN's do, so it probably exaggerates differences between layers. The slab's free faces can set its gap. The melt's height is fixed by an assumed volume for each oxide, which the added thickness mostly repeats.", "note": "This is one small glass. Its step scatters from glass to glass by 0.6 to 1.2 V, depending on the layer, so only the mean of many is a prediction. A state's shares are as the DFT code divides it among the atoms, and another division would give other shares.", "zero_of_the_shifts": "The blank only adds HfO₂ to HfO₂, which should shift nothing, yet its vacuum step lies 0.26 ± 0.05 V from that of the stack with no layer, for an unknown cause. So the zero of these shifts is unsure by about that much, and those from the blank were mostly more negative than the measured ones.", "r2SCAN": {"vacuum_step_hafnia_less_silica_eV": -1.508, "slab_gap_eV": 1.223, "highest_filled_state_shares": {"O": 0.87, "Si": 0.01, "Hf": 0.01, "Tc": 0.01, "Te": 0.1}, "lowest_empty_state_shares": {"O": 0.46, "Si": 0.0, "Hf": 0.03, "Tc": 0.51, "Te": 0.0}, "threshold_shift_V": -0.437, "largest_force_left_eV_per_angstrom": 0.217, "dopants": {"Tc": {"effective_coordination_number": 4.21, "oxygen_bond_angstrom": 1.747, "share_of_its_oxygens_on_Si": 0.07, "share_of_its_oxygens_on_Hf": 0.46}, "Te": {"effective_coordination_number": 3.21, "oxygen_bond_angstrom": 1.909, "share_of_its_oxygens_on_Si": 0.0, "share_of_its_oxygens_on_Hf": 0.4}}, "Si_O_Si_bridges": 47, "oxygens_on_one_Si": 2, "O_O_bonds": 0}, "structure_from_the_learned_potentials": {"cell_angstrom": [10.5, 10.5, 32.0], "elements": "O O O O O Si Si O Si Si Si Si O O O O O O Si O O O Si O Si Si O Si Si O O O O O O Si O O O O Si O O O O Si Si Si O O O Si Si Si O O O O O O O Si O O O Si O O Si Si O O Hf Hf O Hf Hf O Hf O O O O O Hf O O O O Hf O O Hf Hf Hf Hf Hf O Hf O O Hf Hf O O O O O O O O Hf O O Hf O Hf O O O O O Hf O O Hf O O O O O Hf O O O O Hf O Hf O O O Hf O O Tc O Tc O O O Tc O Tc O O O O O O O O O Tc O Te O O O O O Tc Te O O O O", "tags": "111000101010110100111100010011000101110011101011010100111101110001110000212121122211121111122121111122212111222222222221211111122122211121121222111111111111111111111111111111111", "positions_angstrom": [[7.454, 0.651, 9.909], [1.153, 7.896, 9.662], [9.791, 8.799, 12.723], [3.056, 2.138, 5.37], [9.836, 2.84, 7.663], [6.588, 8.017, 8.62], [9.34, 7.286, 12.312], [6.633, 6.939, 7.416], [2.715, 8.208, 9.394], [5.746, 5.693, 6.928], [5.859, 3.5, 11.41], [9.728, 3.36, 6.109], [9.572, 9.752, 10.405], [2.484, 2.531, 15.232], [7.892, 8.933, 8.465], [2.987, 0.928, 11.258], [4.562, 0.267, 6.538], [6.863, 2.815, 7.603], [6.416, 6.67, 11.6], [1.753, 3.069, 11.701], [3.985, 0.765, 13.727], [6.474, 7.346, 10.108], [1.737, 2.535, 6.204], [1.404, 1.349, 7.28], [3.181, 6.99, 6.783], [0.427, 6.474, 9.977], [0.522, 5.616, 8.612], [4.098, 9.515, 7.404], [9.701, 10.196, 11.953], [2.402, 7.303, 13.168], [2.936, 9.624, 8.556], [5.341, 8.984, 8.293], [10.031, 4.957, 6.234], [1.254, 6.739, 15.54], [1.696, 6.51, 6.382], [1.472, 1.57, 11.177], [3.427, 8.036, 10.827], [10.253, 6.456, 13.338], [3.284, 7.019, 8.418], [5.412, 4.876, 8.289], [4.277, 1.261, 12.195], [0.725, 1.65, 9.735], [6.258, 5.045, 11.473], [1.871, 3.975, 6.973], [5.482, 4.601, 20.17], [6.883, 3.196, 6.008], [3.565, 6.985, 12.074], [2.01, 4.62, 12.016], [3.531, 8.483, 6.282], [6.762, 5.948, 17.253], [0.426, 2.668, 5.248], [1.263, 6.39, 14.006], [5.512, 3.273, 8.403], [0.095, 1.511, 8.236], [9.547, 6.901, 10.719], [7.737, 7.03, 12.478], [3.436, 5.377, 11.692], [1.696, 4.858, 13.582], [6.562, 4.777, 5.879], [5.626, 0.49, 11.729], [1.047, 5.466, 11.049], [8.555, 10.163, 9.239], [9.449, 0.382, 8.138], [4.343, 6.039, 6.203], [8.344, 2.953, 5.401], [7.142, 1.029, 11.463], [5.435, 2.941, 9.945], [5.135, 7.169, 12.47], [0.892, 5.282, 7.074], [4.426, 1.811, 6.161], [4.299, 2.592, 7.584], [5.72, 2.302, 5.313], [7.307, 1.749, 26.322], [0.429, 2.801, 22.67], [2.054, 0.605, 26.741], [0.219, 7.847, 22.614], [3.806, 1.756, 26.321], [7.829, 3.462, 20.839], [7.361, 2.963, 18.792], [2.051, 5.859, 26.749], [0.304, 3.009, 24.743], [9.054, 8.299, 26.69], [8.957, 6.856, 22.752], [5.507, 6.886, 22.511], [3.853, 2.84, 22.637], [5.559, 0.605, 26.744], [3.742, 6.475, 21.043], [0.852, 0.825, 16.666], [8.626, 9.31, 16.523], [7.247, 2.653, 22.641], [9.218, 1.651, 22.907], [0.302, 5.534, 24.934], [3.802, 7.009, 26.319], [2.119, 0.079, 21.425], [9.055, 9.666, 25.212], [4.29, 2.749, 19.394], [7.216, 8.01, 22.549], [5.585, 3.994, 23.079], [9.082, 5.215, 21.292], [8.972, 9.417, 22.969], [9.052, 5.857, 26.752], [0.303, 1.752, 26.322], [5.555, 9.67, 25.216], [3.761, 9.294, 21.125], [5.554, 5.861, 26.748], [2.105, 9.394, 23.108], [8.866, 0.044, 19.983], [2.062, 4.198, 23.082], [7.306, 0.284, 24.924], [5.553, 3.047, 26.696], [9.055, 3.044, 26.704], [2.053, 9.673, 25.213], [2.051, 8.3, 26.685], [0.303, 8.26, 24.732], [7.305, 7.006, 26.321], [0.303, 0.287, 24.926], [9.054, 4.416, 25.229], [7.313, 3.007, 24.743], [5.55, 8.301, 26.691], [0.282, 9.385, 21.324], [3.805, 8.261, 24.733], [8.745, 5.087, 19.07], [1.917, 5.365, 21.219], [2.001, 6.855, 22.725], [3.691, 1.258, 20.742], [5.552, 0.056, 21.245], [5.61, 3.371, 18.039], [7.309, 8.256, 24.734], [3.803, 5.533, 24.936], [1.874, 4.574, 16.74], [3.807, 0.287, 24.928], [5.554, 4.421, 25.226], [2.056, 3.046, 26.696], [7.466, 0.719, 21.853], [9.04, 4.151, 23.074], [0.186, 6.517, 21.005], [0.302, 7.008, 26.318], [2.156, 1.611, 22.812], [3.739, 7.997, 22.648], [9.053, 0.6, 26.742], [7.291, 6.338, 21.037], [7.306, 5.533, 24.935], [2.051, 4.42, 25.225], [3.806, 3.009, 24.739], [4.632, 2.87, 12.299], [5.512, 6.261, 20.572], [8.306, 0.406, 12.391], [9.315, 0.222, 21.563], [6.743, 8.95, 20.896], [5.516, 9.37, 23.117], [5.981, 1.665, 19.848], [1.132, 1.376, 18.218], [2.551, 2.44, 18.317], [7.305, 10.331, 16.854], [9.046, 5.917, 16.175], [3.164, 7.003, 17.298], [1.976, 5.542, 19.138], [1.537, 0.034, 19.245], [5.142, 3.04, 15.224], [5.412, 1.555, 22.671], [8.025, 3.435, 16.84], [0.48, 0.688, 12.13], [7.815, 1.169, 17.907], [3.984, 1.809, 15.253], [0.314, 1.282, 21.211], [8.7, 6.657, 17.968], [0.168, 6.959, 17.934], [6.14, 9.436, 17.679], [10.245, 2.2, 18.733], [4.111, 0.917, 16.685], [3.337, 3.788, 20.881], [1.755, 6.103, 17.427], [7.422, 4.875, 15.855], [5.472, 7.128, 19.166], [7.186, 2.628, 11.762], [0.317, 4.019, 21.099], [6.643, 0.429, 15.404]]}, "structure_after_r2SCAN": {"cell_angstrom": [10.5, 10.5, 32.0], "elements": "O O O O O Si Si O Si Si Si Si O O O O O O Si O O O Si O Si Si O Si Si O O O O O O Si O O O O Si O O O O Si Si Si O O O Si Si Si O O O O O O O Si O O O Si O O Si Si O O Hf Hf O Hf Hf O Hf O O O O O Hf O O O O Hf O O Hf Hf Hf Hf Hf O Hf O O Hf Hf O O O O O O O O Hf O O Hf O Hf O O O O O Hf O O Hf O O O O O Hf O O O O Hf O Hf O O O Hf O O Tc O Tc O O O Tc O Tc O O O O O O O O O Tc O Te O O O O O Tc Te O O O O", "tags": "111000101010110100111100010011000101110011101011010100111101110001110000212121122211121111122121111122212111222222222221211111122122211121121222111111111111111111111111111111111", "positions_angstrom": [[7.452, 0.645, 9.917], [1.168, 7.888, 9.686], [9.816, 8.79, 12.709], [3.056, 2.138, 5.37], [9.836, 2.84, 7.663], [6.588, 8.017, 8.62], [9.346, 7.285, 12.304], [6.633, 6.939, 7.416], [2.721, 8.211, 9.389], [5.746, 5.693, 6.928], [5.867, 3.494, 11.41], [9.728, 3.36, 6.109], [9.575, 9.748, 10.399], [2.84, 2.658, 15.27], [7.892, 8.933, 8.465], [2.992, 0.93, 11.226], [4.562, 0.267, 6.538], [6.863, 2.815, 7.603], [6.431, 6.661, 11.592], [1.759, 3.06, 11.719], [3.901, 0.783, 13.715], [6.486, 7.342, 10.105], [1.737, 2.535, 6.204], [1.404, 1.349, 7.28], [3.181, 6.99, 6.783], [0.437, 6.464, 9.979], [0.522, 5.616, 8.612], [4.098, 9.515, 7.404], [9.711, 10.191, 11.945], [2.405, 7.316, 13.1], [2.936, 9.624, 8.556], [5.341, 8.984, 8.293], [10.031, 4.957, 6.234], [1.304, 6.857, 15.469], [1.696, 6.51, 6.382], [1.477, 1.571, 11.168], [3.468, 8.043, 10.802], [10.255, 6.449, 13.335], [3.284, 7.019, 8.418], [5.412, 4.876, 8.289], [4.265, 1.258, 12.188], [0.72, 1.663, 9.734], [6.284, 5.035, 11.475], [1.871, 3.975, 6.973], [5.27, 4.242, 20.119], [6.883, 3.196, 6.008], [3.589, 6.982, 12.035], [2.03, 4.614, 12.005], [3.531, 8.483, 6.282], [7.003, 5.61, 16.595], [0.426, 2.668, 5.248], [1.284, 6.414, 13.948], [5.512, 3.273, 8.403], [0.095, 1.511, 8.236], [9.556, 6.89, 10.719], [7.747, 7.028, 12.473], [3.45, 5.374, 11.661], [1.719, 4.877, 13.572], [6.562, 4.777, 5.879], [5.622, 0.485, 11.745], [1.053, 5.446, 11.043], [8.554, 10.164, 9.238], [9.449, 0.382, 8.138], [4.343, 6.039, 6.203], [8.344, 2.953, 5.401], [7.14, 1.015, 11.472], [5.442, 2.94, 9.945], [5.149, 7.162, 12.458], [0.892, 5.282, 7.074], [4.426, 1.811, 6.161], [4.299, 2.592, 7.584], [5.72, 2.302, 5.313], [7.1, 1.475, 26.055], [0.239, 2.596, 22.399], [1.847, 0.332, 26.474], [0.057, 7.633, 22.342], [3.599, 1.482, 26.054], [7.698, 3.122, 20.499], [7.255, 2.331, 18.564], [1.844, 5.586, 26.482], [0.096, 2.735, 24.476], [8.847, 8.025, 26.424], [8.804, 6.621, 22.501], [5.284, 6.603, 22.295], [3.644, 2.579, 22.352], [5.351, 0.332, 26.478], [3.593, 6.305, 20.684], [0.945, 0.56, 16.338], [8.252, 8.993, 15.721], [7.039, 2.455, 22.376], [9.05, 1.368, 22.696], [0.094, 5.261, 24.668], [3.594, 6.736, 26.052], [1.903, -0.134, 21.161], [8.847, 9.393, 24.945], [4.15, 2.461, 19.109], [7.013, 7.709, 22.307], [5.393, 3.739, 22.815], [8.943, 5.021, 20.982], [8.77, 9.166, 22.684], [8.844, 5.584, 26.485], [0.096, 1.478, 26.055], [5.348, 9.396, 24.949], [3.55, 9.085, 20.885], [5.346, 5.588, 26.481], [1.852, 9.132, 22.814], [8.641, -0.01, 19.723], [1.87, 3.936, 22.813], [7.099, 0.01, 24.657], [5.346, 2.774, 26.429], [8.848, 2.77, 26.437], [1.846, 9.399, 24.946], [1.843, 8.027, 26.418], [0.096, 7.987, 24.465], [7.097, 6.732, 26.054], [0.096, 0.014, 24.659], [8.846, 4.142, 24.962], [7.106, 2.733, 24.476], [5.343, 8.028, 26.424], [0.023, 9.201, 21.022], [3.597, 7.988, 24.466], [8.746, 5.166, 18.903], [1.756, 5.147, 20.922], [1.85, 6.604, 22.458], [3.494, 1.057, 20.532], [5.342, -0.245, 21.008], [5.619, 3.144, 17.96], [7.101, 7.982, 24.468], [3.596, 5.26, 24.669], [2.488, 4.868, 16.485], [3.6, 0.014, 24.662], [5.347, 4.148, 24.96], [1.848, 2.773, 26.429], [7.282, 0.466, 21.663], [8.828, 3.874, 22.777], [0.039, 6.324, 20.767], [0.095, 6.734, 26.051], [1.94, 1.358, 22.564], [3.559, 7.742, 22.379], [8.845, 0.327, 26.475], [7.091, 6.028, 20.885], [7.098, 5.26, 24.668], [1.844, 4.146, 24.958], [3.598, 2.735, 24.472], [4.638, 2.866, 12.302], [5.352, 5.921, 20.327], [8.31, 0.386, 12.39], [9.101, 0.035, 21.335], [6.551, 8.663, 20.65], [5.321, 9.109, 22.858], [5.769, 1.209, 19.544], [1.038, 1.135, 17.901], [2.327, 2.331, 18.084], [6.917, 9.888, 16.255], [9.481, 5.29, 16.168], [3.077, 7.365, 17.474], [1.841, 5.426, 18.895], [1.469, -0.171, 18.967], [5.504, 2.892, 15.123], [5.235, 1.316, 22.39], [8.128, 2.997, 16.83], [0.486, 0.685, 12.119], [7.439, 0.537, 17.492], [4.245, 1.775, 15.25], [0.097, 1.105, 20.919], [8.804, 6.484, 17.574], [0.172, 6.974, 17.746], [5.797, 8.83, 16.92], [10.053, 1.817, 18.323], [4.263, 0.979, 16.768], [3.114, 3.535, 20.581], [1.874, 6.223, 17.267], [7.89, 4.337, 15.589], [5.48, 6.583, 18.814], [7.187, 2.614, 11.77], [0.154, 3.816, 20.822], [6.21, 0.262, 14.952]]}, "run_times": ["melt and quench of 2 cells with the learned potential PET-MAD, 64 runs (177 atoms): 2,347 to 5,969 s each on 4 vCPUs (AMD EPYC, Intel Xeon).", "r²SCAN relaxation, 125 runs (177 atoms): 145 to 1,381 s each on 16 vCPUs (AMD EPYC, Intel Xeon).", "HSE06 single point, 3 runs (177 atoms): 746 to 1,164 s each on 16 vCPUs (AMD EPYC)."]}